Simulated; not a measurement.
{"series": "Exchange of NMe2 in P(NMe2)3 with a co-reactant, in the gas", "what_changes": "the co-reactant", "about": "These values are gathered from the members' own records, and the series may have further members that aren't given here. A pair of members is compared in the methods that have both. The methods disagree on it if two put it in opposite orders, each by more than any stated margin, and it's otherwise too close to tell if one is within that margin. Signs are counted likewise. A percentage is null where the mean size is within the margin. Agreement between methods doesn't show that they're right.", "quantities": [{"quantity": "the reaction's enthalpy at 298 K, in kJ/mol", "methods_and_checks": ["Single points, in Gaussian bases, on PBE0-D3(BJ) structures, with shared vibrational and spin–orbit terms. CCSD(T) is in a triple-zeta basis, with MP2's correction to quadruple zeta. A member may never have been made. The check that follows covers only the members that are marked as within it. On 30 measured exchange enthalpies (nearly all the mean, per ligand, of replacing all of a centre's halides, methyls or hydrides with HF or water), ωB97M-V is off by a mean of 5 kJ/mol (11%), and passes the marks that were set beforehand."], "members": [{"member": "HF, which leaves F on the centre and gives H–NMe2", "ωB97M-V": -52.3, "PBE0-D3(BJ)": -45.2, "r²SCAN-D4": -55.7, "ωB97M(2)": -48.6, "CCSD(T)": -44.7}, {"member": "NH3, which leaves NH2 on the centre and gives H–NMe2", "ωB97M-V": 12.0, "PBE0-D3(BJ)": 9.5, "r²SCAN-D4": 10.0, "ωB97M(2)": 13.0, "CCSD(T)": 13.3}, {"member": "H2O, which leaves OH on the centre and gives H–NMe2", "ωB97M-V": -18.6, "PBE0-D3(BJ)": -14.5, "r²SCAN-D4": -20.5, "ωB97M(2)": -17.1, "CCSD(T)": -15.2}], "agreement": {"margin": 4.0, "all methods": {"on_each_member's_sign": {"agree": 3, "disagree": 0}, "on_each_pair's_order": {"agree": 3, "disagree": 0}}, "PBE0-D3(BJ) against ωB97M-V": {"on_each_member's_sign": {"agree": 3, "disagree": 0}, "on_each_pair's_order": {"agree": 3, "disagree": 0}, "mean_difference": 2.9, "mean_absolute_difference_as_percent_of_the_mean_size": 16.5, "mean_absolute_difference_in_changes_between_members_as_percent_of_their_mean_size": 14.9}, "r²SCAN-D4 against ωB97M-V": {"on_each_member's_sign": {"agree": 3, "disagree": 0}, "on_each_pair's_order": {"agree": 3, "disagree": 0}, "mean_difference": -2.43, "mean_absolute_difference_as_percent_of_the_mean_size": 8.8, "mean_absolute_difference_in_changes_between_members_as_percent_of_their_mean_size": 2.3}, "ωB97M(2) against ωB97M-V": {"on_each_member's_sign": {"agree": 3, "disagree": 0}, "on_each_pair's_order": {"agree": 3, "disagree": 0}, "mean_difference": 2.07, "mean_absolute_difference_as_percent_of_the_mean_size": 7.5, "mean_absolute_difference_in_changes_between_members_as_percent_of_their_mean_size": 4.2}, "CCSD(T) against ωB97M-V": {"on_each_member's_sign": {"agree": 3, "disagree": 0}, "on_each_pair's_order": {"agree": 3, "disagree": 0}, "mean_difference": 4.1, "mean_absolute_difference_as_percent_of_the_mean_size": 14.8, "mean_absolute_difference_in_changes_between_members_as_percent_of_their_mean_size": 9.8}}}, {"quantity": "the saddle point's enthalpy over the separate reactants at 298 K, in kJ/mol", "methods_and_checks": ["Single points, in Gaussian bases, on PBE0-D3(BJ) structures, with shared vibrational and spin–orbit terms. CCSD(T) is in a triple-zeta basis, with MP2's correction to quadruple zeta. A member may never have been made. The check that follows covers only the members that are marked as within it. A check on 9 measured activation energies (of β-hydride elimination from alkyls of B, Al and Ga, and of the decay of SiH4, Si2H6 and GeH4) missed its marks, as only 5 gave a saddle in PBE0. With ωB97M-V added for such saddles, 9 of the same cases give one, and ωB97M-V is off by a mean of 10 kJ/mol (6.3%), and most on Si2H6, whose saddle lies under its products. Its changes between like molecules are 83% off, and too few are clear for a verdict. Any complex of the two reactants isn't calculated here. Where a Lewis acid meets a base such as NH3 or H2O, the barrier from their complex can be higher by 100 kJ/mol or more."], "members": [{"member": "HF, which leaves F on the centre and gives H–NMe2", "ωB97M-V": 58.9, "PBE0-D3(BJ)": 62.7, "r²SCAN-D4": 43.4, "ωB97M(2)": 65.5, "CCSD(T)": 72.0}, {"member": "NH3, which leaves NH2 on the centre and gives H–NMe2", "ωB97M-V": 186.1, "PBE0-D3(BJ)": 177.3, "r²SCAN-D4": 170.2, "ωB97M(2)": 186.5, "CCSD(T)": 184.8}, {"member": "H2O, which leaves OH on the centre and gives H–NMe2", "ωB97M-V": 121.5, "PBE0-D3(BJ)": 119.4, "r²SCAN-D4": 107.7, "ωB97M(2)": 121.3, "CCSD(T)": 124.1}], "agreement": {"margin": 4.0, "all methods": {"on_each_member's_sign": {"agree": 3, "disagree": 0}, "on_each_pair's_order": {"agree": 3, "disagree": 0}}, "PBE0-D3(BJ) against ωB97M-V": {"on_each_member's_sign": {"agree": 3, "disagree": 0}, "on_each_pair's_order": {"agree": 3, "disagree": 0}, "mean_difference": -2.37, "mean_absolute_difference_as_percent_of_the_mean_size": 4.0, "mean_absolute_difference_in_changes_between_members_as_percent_of_their_mean_size": 9.9}, "r²SCAN-D4 against ωB97M-V": {"on_each_member's_sign": {"agree": 3, "disagree": 0}, "on_each_pair's_order": {"agree": 3, "disagree": 0}, "mean_difference": -15.1, "mean_absolute_difference_as_percent_of_the_mean_size": 12.3, "mean_absolute_difference_in_changes_between_members_as_percent_of_their_mean_size": 1.7}, "ωB97M(2) against ωB97M-V": {"on_each_member's_sign": {"agree": 3, "disagree": 0}, "on_each_pair's_order": {"agree": 3, "disagree": 0}, "mean_difference": 2.27, "mean_absolute_difference_as_percent_of_the_mean_size": 2.0, "mean_absolute_difference_in_changes_between_members_as_percent_of_their_mean_size": 5.3}, "CCSD(T) against ωB97M-V": {"on_each_member's_sign": {"agree": 3, "disagree": 0}, "on_each_pair's_order": {"agree": 3, "disagree": 0}, "mean_difference": 4.8, "mean_absolute_difference_as_percent_of_the_mean_size": 4.6, "mean_absolute_difference_in_changes_between_members_as_percent_of_their_mean_size": 11.3}}}]}